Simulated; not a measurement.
{"formula": "Ca2MgTcO6", "space_group": "P2_1/c", "property": "orbital make-up of the electronic states", "method": {"name": "r²SCAN, with Löwdin's projections of the states", "program": "our DFT code", "known_error": "In our tests on 61 crystals, our DFT code and VASP agreed within 0.05 eV on a centre and 1 point on a share nine times in ten, but another choice of orbitals often changes a share by 10 to 60% of itself, and typically moves a centre by 0.1 eV, or by 0.3 for an early metal's d and 0.7 for a metal's p."}, "notes": ["Our DFT code projects the states on free atoms' orbitals, made orthogonal by Löwdin's method, and our own script averages over energy, so counts and shares are approximate.", "A shell's centre is the mean energy of the middle 80% of its filled states, over all its element's atoms, and its marks are the means around their 10% and 90% points. Its count includes its share of the bonds, so a formally empty shell has one too.", "What a shell has below the lowest energy that is counted, as in the 2s bands of N, O and F, is left out, so its count can be short.", "Energies are from the Fermi level, and states are counted down to −12 eV. A shell may have gaps between its marks, so its centre is a mean and needn't be a level. Weight in a distant band can pull a mark far out, and the centre too.", "Densities of states are of both spins, and are converged to about 5%, except beside narrow peaks and in dips. Those at the Fermi level are averaged over about 0.1 eV, so beside a steep edge they take in its tail.", "The rest of the states lies in shells that aren't named, such as most elements' outer s, or in no orbital, as between the atoms. Most metals' empty p shells aren't projected on, so their neighbours' counts and shares take in part of that weight.", "The empty d shell of Ca is projected on for the shares, and not for the counts.", "The d shell of Ca is wide enough to take in part of the neighbours' states, so its weight at the Fermi level can be too high.", "The remaining notes are on the crystal's structure and ground state.", "Without a U, r²SCAN can turn an insulating oxide or halide with moments into a metal.", "r²SCAN can give a metal moments that are too large, or that the real one lacks, and can choose the wrong order."], "structure": {"cell": {"a": 5.366, "b": 5.513, "c": 9.353, "beta": 124.62}, "sites": [["Ca", "4e", 0.235, 0.0539, 0.746], ["Mg", "2a", 0, 0, 0], ["Tc", "2d", 0.5, 0, 0.5], ["O", "4e", 0.1657, 0.1953, 0.4568], ["O", "4e", 0.2688, 0.7178, 0.4552], ["O", "4e", 0.3425, 0.024, 0.2572]], "relaxed_in": "r²SCAN", "starting_structure": "a calculated one from the Alexandria database"}, "values": {"filled_shells": {"Tc 4d": {"electrons_per_atom": 4.4, "centre_eV": -5.68, "lower_mark_eV": -6.8, "upper_mark_eV": -1.3}, "O 2p": {"electrons_per_atom": 5.1, "centre_eV": -3.65, "lower_mark_eV": -6.3, "upper_mark_eV": -2.1}}, "states_at_the_fermi_level_per_eV_per_atom": 0.16, "mean_states_per_eV_per_atom_in_ranges_from_the_fermi_level": {"−1.5 to 0 eV": 0.066, "−0.3 to 0 eV": 0.28, "0 to 0.3 eV": 0.28, "0 to 1.5 eV": 0.33}, "shares_at_the_fermi_level_percent": {"Tc 4d": 53, "O 2p": 41, "Ca 3d": 3, "the rest": 3}, "states_at_the_fermi_level_per_eV_per_atom_of_its_element": {"Ca 3d": 0.023, "Tc 4d": 0.86, "O 2p": 0.11}}, "ground_state": {"method": "r²SCAN", "program": "our DFT code", "energy_above_hull_meV_per_atom": 0, "magnetic_order": "ferromagnetic"}, "notes_on_the_results": {"notes": ["Within 1.5 eV of the Fermi level the density of states, per eV and atom and averaged over about 0.1 eV, is highest (0.49) at +0.70 eV. It stays above half of that from +0.12 to +1.03 eV. Unaveraged, it is under 0.002, as in a gap or a very light band, from about −1.72 to −0.47 eV."]}, "run_times": {"this_property": ["Our DFT code, r²SCAN single point with density of states, 2 runs (20 atoms, 245 k-points, 1,296-point k-mesh for the density of states, spin-polarised): 74 s to 3.3 min each on 16 vCPUs.", "Of these, the runs added for the analysis of the shells (methods run: r²SCAN) used 20 vCPU-minutes.", "Of these, the runs added for the analysis of the Fermi level (methods run: r²SCAN) used 53 vCPU-minutes.", "A calculation may also rest on runs that weren't added for it."]}}